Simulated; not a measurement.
{"formula": "Mg3Pt2", "space_group": "Immm", "property": "plasma frequency and Fermi velocity", "method": {"name": "r²SCAN", "program": "The DFT code and BoltzTraP2 26.3.1", "known_error": "In our tests on 28 metals, its plasma frequencies missed the measured ones by 13% in the median and were mostly too high, most of all in the magnets Fe and FeSn, at 1.7 and 2.6 times the measured."}, "notes": ["BoltzTraP2 interpolated the bands from 911 irreducible k-points. The sums over the Fermi surface are at 300 K, without spin–orbit coupling. The plasma frequency is Drude's, unscreened. All electrons are taken to have one mean free path λ, which isn't calculated. Correlations that make electrons heavier are left out."], "caution": "The crystal's structure or ground state is in some doubt; see the notes after the results.", "structure": {"cell": {"a": 4.202, "b": 5.69, "c": 7.398}, "sites": [["Mg", "2a", 0, 0, 0], ["Mg", "4j", 0.5, 0, 0.302], ["Pt", "4h", 0, 0.2295, 0.5]], "relaxed_in": "r²SCAN", "starting_structure": "a calculated one from the Alexandria database"}, "values": {"plasma_frequency_eV": 6.2, "rms_fermi_velocity_1e5_m_per_s": 9.26, "resistivity_times_mean_free_path_1e-16_ohm_m2": 12.5, "lowest_plasma_frequency_eV": 5.0, "highest_plasma_frequency_eV": 7.02, "resistivity_times_mean_free_path_along_best_axis_1e-16_ohm_m2": 10.0, "resistivity_times_mean_free_path_along_worst_axis_1e-16_ohm_m2": 17.5}, "ground_state": {"method": "r²SCAN", "program": "dft", "energy_above_hull_meV_per_atom": 24, "magnetic_order": "none"}, "notes_on_the_results": {"notes": ["The plasma frequency is 7.02 eV along a, 6.40 along c and 5.00 along b, with a root mean square of 6.20. On their own k-mesh, these sums have 0.30 states per eV and atom at the Fermi level.", "The resistivity times λ is 10.0 × 10⁻¹⁶ Ω m² along a, 12.0 along c and 17.5 along b, with a harmonic mean of 12.5.", "The remaining notes are on the crystal's structure and ground state.", "The crystal lies 24 meV per atom above another structure of this formula, one from our own calculations in space group C2/c."]}, "run_times": {"this_property": ["r²SCAN single point with band energies, 4 runs (5 atoms, 576 k-points): from 17 s (bands at 136 k-points) to 21 s (bands at 320 k-points) on 4 vCPUs (AMD EPYC), summing to 75 s.", "r²SCAN single point with band energies (5 atoms, 576 k-points, bands at 911 k-points): 15 s on 16 vCPUs (AMD EPYC).", "BoltzTraP2, band interpolation and Boltzmann transport, 3 runs (5 atoms, 4 bands): from 10 s (136 irreducible k-points) to 16 s (911 irreducible k-points) on 4 vCPUs (AMD EPYC), summing to 39 s.", "Together these used 12 vCPU-minutes."]}}